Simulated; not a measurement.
{"formula": "Ba3HoRu2O9", "space_group": "P6_3/mmc", "property": "magnetic ground state among collinear orders", "method": {"name": "r²SCAN", "program": "our DFT code", "known_error": "On insulators without a U in our tests, it told rightly whether a magnet has a net moment or is an antiferromagnet in 124 of 135, missed measured ordered moments by 0.4 μB on average, and gave an order to 9 of 22 that really have none. Its competing phases and elements may have used one too. Put on one zero, their energies agreed within 0.13 meV per atom in nine of ten, but about one magnetic run in fifty ended in another state."}, "notes": ["The moments are spins alone, and a site's is that within a sphere whose radius is about 0.4 of its atom's shortest bond. That holds only a third to three quarters of a 4d or 5d ion's spin.", "A label such as O1 counts that element's sites, in the structure's order.", "Ho is calculated as trivalent, with its 4f electrons held in the core, so their moment and levels are left out. Its PAW file is pslibrary's, regenerated with an added f projector that was set by agreement with VASP."], "caution": "Some of these results are doubtful; see the notes after them.", "structure": {"cell": {"a": 5.903, "c": 14.422}, "sites": [["Ba", "2b", 0, 0, 0.25], ["Ba", "4f", "1/3", "2/3", 0.0974], ["Ho", "2a", 0, 0, 0], ["Ru", "4f", "1/3", "2/3", 0.6615], ["O", "6h", 0.5111, 0.0222, 0.25], ["O", "12k", 0.1754, 0.3508, 0.5881]], "relaxed_in": "r²SCAN", "starting_structure": "a measured one from the Crystallography Open Database"}, "values": {"magnetic_order_without_4f_moments": "antiferromagnetic", "kind_of_order_is_decided_in_this_method": true, "net_moment_without_4f_moments_μB_per_formula_unit": 0.0, "site_moments_without_4f_moments_μB": {"Ru": [1.36, -1.36], "O1": [0.09, -0.09], "O2": [0.12, -0.12]}, "list_of_orders": [{"order": "the ground state's order (spins opposed in none of the Ru–Ru pairs at 2.56 Å and all at 5.78 Å)", "energy_meV_per_magnetic_atom": -19.1}, {"order": "spins opposed in none of the Ru–Ru pairs at 2.56 Å and 2/3 at 5.78 Å", "energy_meV_per_magnetic_atom": -18.3}, {"order": "spins opposed in none of the Ru–Ru pairs at 2.56 Å and 1/3 at 5.78 Å", "energy_meV_per_magnetic_atom": -11.8}, {"order": "parallel spins", "energy_meV_per_magnetic_atom": 0}, {"order": "spins opposed in all of the Ru–Ru pairs at 2.56 Å and none at 5.78 Å", "energy_meV_per_magnetic_atom": 72}]}, "measured": ["The measured magnetic order of its Ho atoms is antiferromagnetic, k = (1/2, 0, 0) and (1/4, 1/4, 0), coexisting, at 1.5 K, by neutron diffraction, on a powder (Basu et al., arXiv:2005.10861, 2020). The calculation holds the 4f electrons of Ho in the core, and so leaves out their moments.", "A real order can be non-collinear, or repeat over a longer distance than any of the few arrangements that are calculated."], "ground_state": {"method": "r²SCAN", "program": "our DFT code", "energy_above_hull_meV_per_atom": 0}, "notes_on_the_results": {"notes": ["By their coarse meshes of k-points, the list's energies can be several meV off.", "Spins are parallel out to 2.55 Å, and opposed in all of the Ru–Ru pairs at 5.77 Å and in none at 5.90 Å. The spins form alternating (100) layers, 1.7 to 3.4 Å apart.", "This is the lowest state found from ten collinear starts. The list's distances and energies, per Ru, are from rougher runs with fewer k-points, on the structure relaxed from parallel spins. With the two compared states relaxed and with the full k-points, this state lies 19.2 meV per Ru below parallel spins. The list leaves out further states, from +46 up. In the list, the state at +72 is a metal.", "Without a U, the gap in r²SCAN of a compound with moments on an open d shell can be several times too narrow.", "The ground state leaves out spin–orbit coupling, which is strong on Ru, and can change or remove the moments, and with them the order and any gap."]}}